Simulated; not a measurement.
{"formula": "Ba2ScAsO6", "space_group": "Fm-3m", "property": "band gap", "method": {"name": "HSE06, without phonons or spin–orbit coupling, but for the values that name the coupling", "program": "dft", "known_error": "In our tests on crystals other than halides to which it gave 4 to 6 eV, HSE06 missed 14 measured band gaps by 0.4 eV on average, nearly always too narrow, and 28 edges of absorption by as much, either way."}, "structure": {"cell": {"a": 8.005}, "sites": [["Ba", "8c", 0.25, 0.25, 0.25], ["Sc", "4a", 0, 0, 0], ["As", "4b", 0.5, 0.5, 0.5], ["O", "24e", 0.2661, 0, 0]], "relaxed_in": "r²SCAN", "starting_structure": "a calculated one from the Open Quantum Materials Database"}, "values": {"band_gap_eV": 4.64, "gap_type": "indirect", "valence_top_at": "Γ", "conduction_bottom_at": "X", "least_direct_gap_eV": 4.69, "least_direct_gap_at": "X", "band_gap_with_spin_orbit_eV": 4.63}, "ground_state": {"method": "r²SCAN", "program": "dft", "energy_above_hull_meV_per_atom": 78, "band_gap_eV": 3.43, "magnetic_order": "none"}, "notes_on_the_results": {"notes": ["The gap with spin–orbit coupling is HSE06's, less the 0.01 eV that the coupling takes from the gap in r²SCAN on this structure."]}, "run_times": {"this_property": ["HSE06 single point (10 atoms, 4×4×4 k-mesh): 9 s on 16 vCPUs (AMD EPYC).", "r²SCAN+SOC single point with band energies (10 atoms, 4×4×4 k-mesh, with a search for the band edges over many further k-points): 6 s on 16 vCPUs (AMD EPYC).", "Together these used 4.0 vCPU-minutes.", "Of these, the runs added for a study of the band edges with spin–orbit coupling (methods run: r²SCAN+SOC) used 96 vCPU-seconds.", "A calculation may also rest on runs that weren't added for it."]}}